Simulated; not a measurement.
{"formula": "Ca3.75Sr1.25Si3", "space_group": "I4/mcm", "property": "random alloy", "of": {"alloy": "(Ca1-xSrx)5Si3", "x": 0.25}, "method": {"name": "r²SCAN on a special quasirandom cell of 64 atoms, at 0 K and without the entropy of mixing", "program": "The DFT code, and icet 4.0 for the arrangement", "known_error": "We have no test on such alloys, and in our tests on eight alloys of two metals, the mixing energy missed the measured or fitted one by 17 meV per atom on average, and by 48 in Cu–Au."}, "notes": ["Neither end member was found to have moments, and the cell was calculated without spin.", "Sr is spread evenly over 2 kinds of site, though real atoms may prefer one.", "The formation energy is relative to fcc Sr (ferromagnetic in r²SCAN, unlike the real metal; the moments lower that metal by about 8 meV per Sr atom), fcc Ca and diamond Si."], "values": {"mixing_energy_meV_per_atom": 12.4, "interaction_parameter_eV_per_shared_site": 0.105, "formation_energy_eV_per_atom": -0.531, "density_g_per_cm3": 2.53, "volume_Å3_per_atom": 28.27, "volume_above_vegards_law_percent": 0.1}, "structure": {"cell": {"a": 7.76, "c": 15.02}, "sites": [[{"Ca": 0.75, "Sr": 0.25}, "4c", 0, 0, 0], [{"Ca": 0.75, "Sr": 0.25}, "16l", 0.1809, 0.6809, 0.1393], ["Si", "4a", 0, 0, 0.25], ["Si", "8h", 0.3891, 0.8891, 0]], "relaxed_in": "r²SCAN", "starting_structure": "one between the relaxed Ca5Si3 and Sr5Si3, both begun in the structure of Ca5Si3, which is a measured one from the Crystallography Open Database"}, "ground_state": {"method": "r²SCAN", "program": "dft", "energy_above_hull_meV_per_atom": 32}, "notes_on_the_results": {"notes": ["Among measured and predicted phases the hull is of SrCaSi (Pnma), Ca5Si3 (I4/mcm) and CaSi (Cmcm), and lies 20 meV per atom below the end members in this structure, from which the mixing energy is taken.", "The mixing energy takes the end members on the cell's own k-points, and would be 12.4 meV per atom with them on their usual meshes. In our tests on small cells of metals, the k-points left errors of up to 4 meV per atom in the mixing energy.", "The structure is the supercell's average, in Ca5Si3's symmetry, and the atoms lie up to 0.12 Å from its sites. A learned potential took the relaxation's first steps, and DFT finished it."]}, "run_times": {"this_property": ["r²SCAN single point, 4 runs (16 atoms): from 8 s (75 k-points, light settings) to 19 s (3×3×3 k-mesh, spin-polarised) on 4 vCPUs (AMD EPYC), summing to 51 s.", "r²SCAN relaxation (16 atoms, 5×5×5 k-mesh, 5 steps): 9 s on 16 vCPUs (AMD EPYC).", "r²SCAN single point with band energies, 3 runs (16 atoms, 5×5×5 k-mesh): from 6 s (bands at 18 k-points) to 16 s (bands at 199 k-points) on 16 vCPUs (AMD EPYC), summing to 31 s.", "The learned potential PET-MAD, first guess at the structure, which DFT may not use (16 atoms): 15 s on 4 vCPUs (AMD EPYC).", "r²SCAN single point, 3 runs (16 atoms): from 13 s (75 k-points, light settings) to 22 s (75 k-points, spin-polarised, light settings) on 4 vCPUs (AMD EPYC), summing to 55 s.", "r²SCAN single point, 4 runs: from 8 s (16 atoms, 200 k-points) to 3.1 min (64 atoms, 64 k-points) on 16 vCPUs (AMD EPYC), summing to 4.4 min.", "r²SCAN relaxation, 2 runs (4 steps): 9 s (16 atoms, 75 k-points) and 2.0 min (64 atoms, 24 k-points) on 16 vCPUs (AMD EPYC).", "r²SCAN single point with band energies, 4 runs (16 atoms, 5×5×5 k-mesh): from 7 s (bands at 11 k-points) to 16 s (bands at 154 k-points) on 16 vCPUs (AMD EPYC), summing to 45 s.", "The learned potential PET-MAD, relaxations of the shaken end members, with the choice of their supercell, 2 runs: 37 s (64 atoms) and 41 s (112 atoms) on 4 vCPUs (AMD EPYC).", "HSE06 single point with band energies, 2 runs (16 atoms, 32 k-points, bands at 4 k-points): 27 to 32 s each on 16 vCPUs (AMD EPYC).", "icet and the learned potential PET-MAD, search for a special quasirandom structure, and its relaxation to start DFT from (64 atoms): 34 s on 4 vCPUs (AMD EPYC).", "Together these used 2.7 vCPU-hours.", "Its runs, timed or not, include those on its pure end members."]}}